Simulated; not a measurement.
{"formula": "ScFeGa5", "space_group": "P4/mmm", "property": "magnetic ground state among collinear orders", "method": {"name": "r²SCAN", "program": "dft", "known_error": "On metals of V to Ni other than oxides and halides in our tests, it told rightly whether a magnet has a net moment or is an antiferromagnet in 82 of 96, made strong magnets' net moments 14% too large on average, and gave moments to 13 of 22 that have no magnetic order. Its competing phases and elements may have used any of our builds. Put on one zero, their energies agreed within 0.13 meV per atom in nine of ten, but about one magnetic run in fifty ended in another state."}, "notes": ["The moments are spins alone, and a site's is that within a sphere whose radius is about 0.4 of its atom's shortest bond.", "Plain r²SCAN's moments in the antiferromagnetic metals that we tested were about right where the measured ones are large, but 1 to 2 μB too high where those are about 2 μB or less. Plain r²SCAN also gives moments, small or large, to many metals that have no magnetic order."], "caution": "Some of these results are doubtful; see the notes after them.", "values": {"magnetic_order": "antiferromagnetic", "kind_of_order_is_decided_in_this_method": true, "net_moment_μB_per_formula_unit": 0.0, "site_moments_μB": {"Fe": [1.98, -1.98]}, "list_of_orders": [{"order": "the ground state's order (spins opposed in all of the Fe–Fe pairs at 4.13 Å and all at 6.64 Å)", "energy_meV_per_magnetic_atom": -209}, {"order": "spins opposed in all of the Fe–Fe pairs at 4.13 Å and none at 6.64 Å", "energy_meV_per_magnetic_atom": -141}, {"order": "spins opposed in half of the Fe–Fe pairs at 4.13 Å and none at 6.64 Å", "energy_meV_per_magnetic_atom": -42}, {"order": "parallel spins", "energy_meV_per_magnetic_atom": 0}]}, "structure": {"cell": {"a": 4.131, "c": 6.645}, "sites": [["Sc", "1a", 0, 0, 0], ["Fe", "1b", 0, 0, 0.5], ["Ga", "1c", 0.5, 0.5, 0], ["Ga", "4i", 0, 0.5, 0.302]], "relaxed_in": "r²SCAN", "starting_structure": "a calculated one from the Materials Project"}, "ground_state": {"method": "r²SCAN", "program": "dft", "energy_above_hull_meV_per_atom": 0}, "notes_on_the_results": {"notes": ["By their coarse meshes of k-points, the list's energies can be several meV off.", "Spins are opposed in all of the Fe–Fe pairs at 4.13 Å and in none at 5.84 Å. The spins form alternating (111) layers, 2.7 Å apart.", "This is the lowest state found from 18 collinear starts. The list's distances and energies, per Fe, are from rougher runs with fewer k-points, on one structure close to the final one. With the two compared states relaxed and with the full k-points, this state lies 201 meV per Fe below parallel spins. The list leaves out further states, from 0.0 up."]}}